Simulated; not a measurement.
{"formula": "HfAu2", "space_group": "I4/mmm", "property": "relaxed structure and ground state", "method": {"name": "PBE+D3", "program": "dft", "in_general": "The crystal is relaxed with density functional theory in a plane-wave PAW code, using PBE+D3, with spin. That is PBE, a GGA functional, with the D3(BJ) correction for dispersion forces. DFT starts from a learned potential's guess (PET-MAD or PET-OMat) where that lies near the starting structure, and from the starting structure too where the guess goes far. A few collinear magnetic orders are tried wherever a moment survives, and the relaxation keeps the starting symmetry unless such an order lowers it. All this is at 0 K, for perfectly ordered crystals, without zero-point energy, spin–orbit coupling or a Hubbard U."}, "structure": {"cell": {"a": 3.533, "c": 8.719}, "sites": [["Hf", "2a", 0, 0, 0], ["Au", "4e", 0, 0, 0.3326]], "relaxed_in": "PBE+D3", "starting_structure": "a calculated one from the Materials Project", "before_relaxation": {"space_group": "I4/mmm", "cell": {"a": 3.546, "c": 8.713}, "sites": [["Hf", "2a", 0, 0, 0], ["Au", "4e", 0, 0, 0.3326]]}}, "values": {"volume_Å3_per_atom": 18.14, "density_g_per_cm3": 17.47, "formation_energy_eV_per_atom": -0.583, "band_gap_eV": 0.0, "magnetic_order": "none"}, "notes_on_the_results": {"notes": ["Relaxed HfAu₂: space group I4/mmm, 3 atoms in the primitive cell, 18.14 Å³ per atom, 17.47 g/cm³", "Neighbours: Hf has 10 Au (8 at 2.89 and 2 at 2.90 Å) and 4 Hf at 3.53 Å. Au has 5 Au (4 at 2.88 and 1 at 2.92 Å) and 5 Hf (4 at 2.89 and 1 at 2.90 Å).", "Formation energy: −0.583 eV per atom, from hcp Hf (space group P6_3/mmc) and fcc Au (space group Fm-3m).", "Magnetism: no moments. No lower state came from starting with parallel spins.", "Band gap (PBE+D3): none, so it is a metal. The density of states at the Fermi level, averaged over about 0.1 eV, is 0.54 per eV per atom."]}, "run_times": {"this_calculation": ["PBE+D3 single point, 4 runs (3 atoms): from 3 s (576 k-points, light settings) to 5 s (576 k-points, spin-polarised, light settings) on 4 vCPUs (AMD EPYC), summing to 17 s.", "PBE+D3 relaxation, 2 runs (3 atoms): 7 s (864 k-points, 6 steps) and 11 s (4,000 k-points, 4 steps) on 4 vCPUs (AMD EPYC).", "PBE+D3 single point with band energies (3 atoms, 864 k-points, bands at 348 k-points): 6 s on 4 vCPUs (AMD EPYC).", "s-dftd3, D3 dispersion energies at several volumes (3 atoms): 1 s on 4 vCPUs (AMD EPYC).", "Together these used 2.8 vCPU-minutes."]}}